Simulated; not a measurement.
{"film": "Pt", "face": "Pt(111)", "precursor": "PtF6", "co_reactants": ["chd"], "abbreviations": {"chd": "1,3-cyclohexadiene, C6H8", "C6H6": "benzene, C6H6"}, "about": "A calculated cycle of thermal atomic layer deposition (ALD), in growth on one face of the film itself, so it says nothing of nucleation on another material. Its values are calculated, and use a measurement only where they say so. The precursor and the process may never have been tried, and volatility wasn't calculated. * marks an adsorbed species, (g) a gas and (s) a solid. Formulas show which atoms are joined, and no multiple bonds.", "caveat": "In rev-vdW-DF2's tests of this slab with Cl, CO and an adatom, a finer k-mesh than the energies' moved an energy of adsorption by up to 0.02 eV (1.5%), a wider cell (where the site was the same) by 0.03 eV (1.7%), and more held layers by 0.04 eV (2.7%), where the percentages are of those energies' mean size.", "series": ["Thermal ALD on Pt(111) with chd, in which the metal's precursor changes", "Thermal ALD on Pt(111) from PtF6, in which the co-reactant changes", "Thermal ALD from PtF6 and chd, in which the film or its face changes"], "conditions": "PtF6 at 10 Pa for 2 s, then chd at 100 Pa for 10 s, each followed by 5 s in vacuum.", "method": {"slab": "The slab was cut from the crystal at rev-vdW-DF2's lattice (a = 3.954 Å), and is 6.8 Å thick, with its lowest 50% of atoms held.", "dft": "Plane-wave PAW DFT in our DFT code. Each adsorbed fragment and each step was calculated alone on a slab about 11 to 14 Å wide. Learned potentials proposed poses and paths, and rev-vdW-DF2 gave the structures and the adsorbates' harmonic vibrations. r²SCAN+rVV10, optB88-vdW and RPBE are single points on those. optB88-vdW is close kin to rev-vdW-DF2, so their agreement shows little. RPBE has no dispersion, and can leave a molecule unbound on those structures, which acts as a false barrier to its landing, so its kinetics means little for bulky precursors.", "network": "The steps were listed by rule: the loss of each ligand, the scissions of small fragments, chosen transfers of H and of ligands, and the ways to volatile products. A step outside that list may be faster. A metal complex or silane that any of our cycles doses is taken only in the pose in which it lands, even where a step makes it on the face. Some have a form that is lower by 0.2 to about 2 eV, so such a step can be far too slow. A larger ligand breaks down only by the one or two routes that a rough search with the learned potential PET-MAD found easiest, and takes H in one order. That choice matters: for one Ru precursor, adding other cycles' carbon fragments cut the growth 7 to 600 times, and the precursor's own deposition thousands of times.", "rates": "Harmonic transition-state theory, on the adsorbates' own modes less a saddle's lowest, with those under 50 cm⁻¹ raised to that, and ideal gases with their full entropy. There's no tunnelling, and equivalent paths count once. Diffusion and a molecule's landing in its adsorbed state are assumed to have no barrier. An atom joins or leaves a solid, with no barrier, as a bare adatom. On a flat face a lone one usually lies well above the solid, so the last ligand may leave more easily at a real step or island. A metal atom can also do so with one of the face's O, as at a kink, and in a further run with one halogen. Either can give etching, which may or may not be real. Where DFT's layers of a compound film's own elements, or of Al or Zn, gather into islands, atoms also pass straight between those and the solids, which can speed etching as well as growth, though a step's values are a lone adatom's. Other atoms first have to leave theirs.", "simulation": "Our own mean-field rate equations, with 15 sites a nm² and nothing fitted to measurements, ran from the clean face for up to 100 cycles. Residues can go on building up for thousands, so even a growth that isn't marked as still changing may later fall, or stop. By-products never return, one with a metal, Si or B but no C or H leaves no faster than its vapour pressure in that functional allows (where it isn't also a reactant, and the calculated solids and 100 Pa of O2 can make it up; RPBE's is often many powers of ten above the others', and can give false etching), and the face keeps its structure. In a cycle, residues stay on top and block the face, and a solid that their chemical potentials favour is only noted. The precursor was also run by itself, on the steps that all its cycles on this face share, and once more with its metal's carbides, nitrides, oxides and phosphides free to grow and one atomic layer of the film within reach. Any carbon of its own can also become graphite, with no barrier, in a third such run, and in no other. In those three its own O, and its N except on a nitride, are crowded as its other fragments are. No other solid has a surface of its own, so the model can miss the growth of an oxide that ends a real window. The cycles ended sooner only where they repeated exactly, or were very slow to integrate. Any others are marked as still changing if their deposit varied by over 5% plus 0.005 atoms a nm² in the last 30, unless they swing. A swing's mean can depend on the time steps. Bare foreign adatoms that are under 1e-20 a site name no solid, unless the face also holds islands of them, or bare carbon chains.", "crowding": "A fragment's binding weakens as in DFT's layers of it, or of one with the same two or more atoms other than H, and steeply beyond the densest, which a small cell can make too sharp for a large ligand. Any other, and NH3, is raised by the layer's spreading pressure times its van der Waals footprint, and if it's volatile by at most its binding. Any attraction in DFT's layers is left out, unless single atoms gather into islands. A gas with a calculated vapour pressure counts as volatile above 1e-4 Pa, a sharp switch that can itself start or stop the growth. Only this cycle's own layers lend their curves, so another cycle on this face may crowd the same fragment differently. A molecule that may lie on top of the layer takes almost no room, so one that evaporates slowly can pile up past a layer. A metal complex's saddle is raised as its reactants are, and any other by the mean of its two sides. There are no hydrogen bonds between unlike species, so NH3 and H2O are hindered too much. In 5678 of our rev-vdW-DF2 calculations of a fragment or a saddle in a layer of another, made after this rule was chosen, the mean rise was 0.52 eV, and 0.80 eV by this rule, whose mean error was 0.50 eV (77% of the rises' mean size). 40% of those layers were of O, CO, Cl or F, and 75% on pure metals. A full layer can jam, since a step's products need their whole size in it, which can give a false lack of growth. Growth can be very sensitive to those sizes: making one residue 7% smaller cut one cycle's a hundredfold, and giving fragments that differ only in H their own sizes, in place of one, moved some onsets by over 200 K, in several functionals alike. The model also assumes that H crowds only H, that bare metal atoms crowd only each other, that a co-reactant's own O, N, halogen, Si, B, Al or Zn species crowd only each other (but for O beside a halide or oxide precursor), and that all the rest crowd each other. In DFT's layers those groups do crowd each other. The assumption stands in for a real layer's defects and for reactions on top of it, so the groups' amounts can add up to more than a real face holds. One further run has a single group. Where a layer was calculated in two cells, and its lone fragment binds more strongly in the wider one than in the narrower, that gain is left out, as is any smaller repulsion."}, "checks_against_measurements": ["This model missed our pass mark against published processes (70% of each outcome right, and temperatures within 50 K, better than guessing their median and 75% in order). So did an earlier version, whose cases guided its changes. It ran at its own doses, on flat faces, and is fitted to no case, but wasn't built blind to any. Growth counted, self-limited or not, at any temperature that the paper tried, unless one foreign solid stayed favoured. The figures are rev-vdW-DF2's. Its new cases are too few for a pass. Of 6 processes that grew the metal, it grew it in 3, but all of those are just old cases with one more dose. In 6 that grew an oxide or a nitride, it grew no metal, but nothing else either. For 7 precursors, its temperatures of decomposition were a mean 219 K from the published ones (42% of the absolute temperature; +162 K with its sign), or 120 K (23%; +40 K) if their carbon can become graphite, against 85 K for guessing their median. Many of the published ones are only upper bounds, and one is disputed. On the old cases, which are no test of the changes, it grew the metal in 19 of the 24 that did (RPBE in 4, and rev-vdW-DF2 in 2 if every adsorbate crowds every other), and wrongly in 3 of the 11 that didn't. It was off by 78 K (16%; +58 K) in 18 lowest reported temperatures of growth, against 47 K for guessing, and by 267 K (50%; +255 K) in 8 of decomposition, or 126 K (24%; +37 K) with graphite, against 86 K. Temperatures outside 50 to 650 °C count as those ends, and without graphite 9 of the 15 precursors didn't decompose below 650 °C. Most of the processes that grew the metal burn the ligands of Ru, Rh or Ir, and none confirms the model's growth from a chloride, or of a silicide or an aluminide.", "The model also missed our pass mark on published processes for Co, Cu, Ni, Pt, W and four nitrides, with no silicide or aluminide among them. They were listed beforehand, but the model was then changed after runs on closely related cycles, and a few weren't calculated. In rev-vdW-DF2 it grew the metal in 13 of 15 that did (7 if every adsorbate crowds every other, and 4 in RPBE), though two of those were only a Cu precursor's own decomposition. The count stayed at 13 until more of nitrogen's steps were added, which made it 14, but that came after these results had been seen, so the gain is no test. It grew the metal in just 2 of 12 more that had been set aside as poorer tests. It grew a conducting nitride in 2 of 10 that did, and only from 450 °C. Of 28 that gave an oxide, another nitride or nothing, it wrongly grew the conductor in 11 (4 with that crowding), and nothing in 14. With O₂ or O₃ as the only co-reactant, all 12 processes of Co, Cu, Ni and W really gave oxides, but it gave the metal in 7. It was off by a mean 122 K (23% of the absolute temperature; +89 K with its sign) in 11 lowest reported temperatures of growth, most of all on the nitrides, against 79 K for guessing their median. In 11 temperatures of decomposition, many only bounds and none on Cu or Ni, it was off by 264 K (51%; +264 K), or 135 K (26%; +84 K) with graphite, against 66 K. Those figures count as 650 °C the 2 that didn't grow below that, and the 7 that didn't decompose (1 with graphite).", "Against the tabulated enthalpies of 26 whole reactions of 12 precursors (halides, carbonyls and RuO₄), for each molecule of precursor, the mean absolute error was 1.57 eV (47% of the mean size) in rev-vdW-DF2, 1.59 (47%) in r²SCAN+rVV10, 1.94 (57%) in optB88-vdW and 1.76 (52%) in RPBE. Every one was too far uphill in every method, so the methods' spread doesn't show this error. VASP repeated three of them in all but RPBE, and was a further 0.05 to 0.36 eV uphill (2% to 13% of the error). In rev-vdW-DF2, 93 differences between them of over 0.3 eV (5.1 on average) were 15% off, and 95% had the right sign. So rev-vdW-DF2 missed our pass mark (0.5 eV and 15%). For 3 that burn two precursors' ligands, the mean absolute error was 5.53 eV (8.9% of the mean size) in rev-vdW-DF2, 4.46 (7.1%) in r²SCAN+rVV10, 5.67 (9.1%) in optB88-vdW and 4.88 (7.8%) in RPBE. So rev-vdW-DF2 missed our pass mark (the same).", "Against 15 barriers of small molecules on Ru, Rh, Ir and NiAl, derived from measurements (three are those of functionals that match molecular beams, one of them RPBE), the mean absolute error was 0.41 eV (46% of the mean size) in rev-vdW-DF2, 0.50 (55%) in r²SCAN+rVV10, 0.35 (39%) in optB88-vdW and 0.16 (18%) in RPBE. On average rev-vdW-DF2 put the 7 from the gas 0.56 eV (77%) too low, the 5 splittings on the surface 0.29 eV (31%) too low and the 3 recombinations 0.28 eV (22%) too high. In rev-vdW-DF2, 29 differences between them of over 0.2 eV (0.87 on average) were 58% off, and 86% had the right sign. So rev-vdW-DF2 missed our pass mark (0.2 eV and 25%, with differences under 50% off and 85% right in sign). RPBE met it. Trends between faces are barely tested. No measured case had a halogen, a precursor or a large ligand, or was on Mo or a silicide.", "Against 9 binding energies of H, O and small molecules on Ru, Rh and Ir, derived from measurements, the mean absolute error was 0.33 eV (29% of the mean size) in rev-vdW-DF2, 0.49 (43%) in r²SCAN+rVV10, 0.33 (29%) in optB88-vdW and 0.29 (25%) in RPBE. In rev-vdW-DF2, all of them were too strong. RPBE's error is mostly that of NH₃ and two alkanes, which it binds too weakly or not at all. In rev-vdW-DF2, 7 differences between them of over 0.2 eV (0.61 on average) were 25% off, and 100% had the right sign. So rev-vdW-DF2 missed our pass mark (0.2 eV and 25%, with differences under 50% off and 85% right in sign). Trends between faces are barely tested. No measured case had a halogen, a precursor or a large ligand, or was on Mo or a compound."], "this_network": {"fragments": 59, "steps": {"with a saddle": 66, "with no saddle on their lowest proposed path": 2, "with an estimated top": 3, "dropped, since a fragment of theirs falls apart by itself": 1}, "layers": 7}, "how_steps_are_given": "Each functional's list is the reaction energy and the barrier (electronic, in eV), and log10 of the rate constant per second at 200, 300 and 400 °C. All are for the bare face, and count from reactants that lie apart, so crowding changes them. A rate is the constant times each reactant's coverage, and a landing's is for one site at its dose's pressure. The bonds and the prefactor are rev-vdW-DF2's, and the prefactor goes with the electronic barrier at 300 °C. The lists of fastest steps rank only scissions, chosen transfers and desorption, and not additions or most other reverse steps, which may be faster.", "cycle": {"simulation": "rev-vdW-DF2's at 100 °C", "outcome": "self-limited growth", "its last cycle's balance for each Pt atom, to two figures, without traces but with side reactions, which an endless supply of gas can make huge": "1.4 PtF6(g) + 380000 chd(g) → Pt(s) + 0.42 PtF4(g) + 1.7 cyclo[CH2CH2CH2CH2CHCH](g) + 380000 C6H6(g) + 380000 H2(g) + 6.8 HF(g)", "doubt": "For its gases to leave at 100 °C, the model's crowding has to weaken their binding: PtF4's by at least 1.4 eV. On a real face they may stay, or react in another way.", "route": "One closed route along that cycle's net flows, for one unit of Pt. Others run beside it, so its net reaction needn't be the balance.", "net": {"reaction": "PtF6(g) + 3 chd(g) → Pt(s) + 3 C6H6(g) + 6 HF(g)", "electronic energy, and free energy at 200, 300 and 400 °C with each gas at 1 bar, in eV": {"rev-vdW-DF2": [-9.14, -12.48, -13.13, -13.78], "r²SCAN+rVV10": [-9.17, -12.5, -13.15, -13.81], "optB88-vdW": [-8.94, -12.27, -12.92, -13.58], "RPBE": [-9.36, -12.7, -13.35, -14.0]}, "agreement": "The functionals agree on the sign at 300 °C, where they differ by up to 0.43 eV, or 3% of its mean size.", "by_other_methods": {"about": "Enthalpy at 298 K, partly from measurement. The gases and the solid's free atoms are in each method, in Gaussians, with rev-vdW-DF2's vibrations. The atoms condense by their elements' measured enthalpies of sublimation (CRC Handbook, 2000), and a compound forms from its elements in rev-vdW-DF2. It has no spin–orbit coupling, whose lowering of a heavy atom would put deposition further downhill. No rate or simulation uses it. Against the tabulated enthalpies of 12 reductions of gaseous halides and oxides by H₂, the mean absolute error was 0.46 eV (20% of the mean size) in ωB97M-V, 0.55 (23%) in ωB97M(2) and 0.35 (15%) in CCSD(T). So ωB97M-V missed our pass mark (0.5 eV and 15%). On the 26 reactions by which the slabs' methods were checked, the mean absolute error was 0.72 eV (21% of the mean size) in ωB97M-V, 0.85 (25%) in ωB97M(2) and 0.32 (9.4%) in CCSD(T). On the 3 that burn ligands, the mean absolute error was 1.68 eV (2.7% of the mean size) in ωB97M-V, 1.68 (2.7%) in ωB97M(2) and 0.32 (2.1%) in CCSD(T) (on the 1 that gave a value). No scored case had Rh or Ir.", "enthalpy_at_25_°C_eV": {"CCSD(T)": -12.2, "ωB97M-V": -11.98, "ωB97M(2)": -11.53}}}, "doses": [{"dose": "PtF6", "sum": "PtF6(g) → PtF6*", "steps": [{"step": "PtF6(g) → PtF6*", "rev-vdW-DF2": [-3.24, 0.0, 3.7, 3.6, 3.6], "r²SCAN+rVV10": [-4.02, 0.0, 3.7, 3.6, 3.6], "optB88-vdW": [-3.43, 0.0, 3.7, 3.6, 3.6], "RPBE": [-2.19, 0.0, 3.7, 3.6, 3.6]}]}, {"dose": "chd", "sum": "PtF6* + 3 chd(g) → Pt(s) + 3 C6H6(g) + 6 HF(g)", "steps": [{"step": "chd(g) → chd*", "times": "3", "rev-vdW-DF2": [-2.43, 0.0, 5.0, 4.9, 4.9], "r²SCAN+rVV10": [-2.92, 0.0, 5.0, 4.9, 4.9], "optB88-vdW": [-2.32, 0.0, 5.0, 4.9, 4.9], "RPBE": [-0.74, 0.0, 5.0, 4.9, 4.6]}, {"step": "chd* → cyclo[CH2CHCHCHCHCH]* + H*", "times": "3", "rev-vdW-DF2": [-0.36, 0.64, 7.3, 8.3, 9.0], "r²SCAN+rVV10": [-0.49, 0.6, 7.7, 8.7, 9.3], "optB88-vdW": [-0.24, 0.75, 6.2, 7.4, 8.2], "RPBE": [-0.14, 0.81, 5.5, 6.8, 7.7], "bonds_at_the_saddle": "C–H 1.53 Å", "log10_prefactor": 13.9}, {"step": "cyclo[CH2CHCHCHCHCH]* → C6H6* + H*", "times": "3", "rev-vdW-DF2": [-0.38, 0.7, 7.2, 8.3, 9.2], "r²SCAN+rVV10": [-0.52, 0.65, 7.7, 8.8, 9.5], "optB88-vdW": [-0.26, 0.81, 6.1, 7.4, 8.4], "RPBE": [-0.22, 0.82, 5.9, 7.3, 8.2], "bonds_at_the_saddle": "C–H 1.56 Å", "log10_prefactor": 14.5}, {"step": "PtF6* + H* → PtF5* + HF*", "note": "Its top isn't a converged saddle, but is held where a learned potential's was.", "rev-vdW-DF2": [-0.76, 0.47, 8.3, 9.1, 9.7], "r²SCAN+rVV10": [-0.64, 0.62, 6.7, 7.8, 8.6], "optB88-vdW": [-0.78, 0.45, 8.5, 9.3, 9.9], "RPBE": [-0.73, 0.44, 8.6, 9.4, 9.9], "log10_prefactor": 13.3}, {"step": "C6H6* → C6H6(g)", "times": "3", "rev-vdW-DF2": [2.06, 2.06, -3.5, 0.2, 2.8], "r²SCAN+rVV10": [2.58, 2.58, -9.1, -4.4, -1.1], "optB88-vdW": [1.83, 1.83, -1.1, 2.2, 4.5], "RPBE": [0.23, 0.23, 13.0, 13.1, 13.1], "log10_prefactor": 18.3}, {"step": "PtF5* → PtF4* + F*", "rev-vdW-DF2": [-0.47, 0.52, 7.6, 8.5, 9.2], "r²SCAN+rVV10": [-0.53, 0.6, 6.8, 7.9, 8.6], "optB88-vdW": [-0.47, 0.52, 7.6, 8.6, 9.2], "RPBE": [-0.43, 0.59, 6.8, 7.9, 8.7], "bonds_at_the_saddle": "Pt–F 2.41 Å", "log10_prefactor": 13.1}, {"step": "PtF4* → PtF3* + F*", "rev-vdW-DF2": [-0.02, 0.63, 6.2, 7.3, 8.2], "r²SCAN+rVV10": [0.02, 0.65, 6.0, 7.2, 8.0], "optB88-vdW": [0.05, 0.69, 5.6, 6.9, 7.8], "RPBE": [-0.09, 0.68, 5.6, 6.9, 7.8], "bonds_at_the_saddle": "Pt–F 2.40 Å", "log10_prefactor": 12.9}, {"step": "PtF3* → PtF2* + F*", "rev-vdW-DF2": [0.32, 0.92, 3.0, 4.7, 5.9], "r²SCAN+rVV10": [0.26, 0.87, 3.6, 5.2, 6.3], "optB88-vdW": [0.32, 0.91, 3.2, 4.8, 6.0], "RPBE": [0.42, 1.13, 0.8, 2.9, 4.3], "bonds_at_the_saddle": "Pt–F 2.33 Å", "log10_prefactor": 12.8}, {"step": "PtF2* + H* → PtF* + HF*", "note": "Its top isn't a converged saddle, but is held where a learned potential's was.", "rev-vdW-DF2": [-0.5, 0.19, 11.0, 11.4, 11.7], "r²SCAN+rVV10": [-0.17, 0.47, 8.0, 9.0, 9.6], "optB88-vdW": [-0.49, 0.17, 11.2, 11.6, 11.8], "RPBE": [-0.98, 0.0, 13.0, 13.1, 13.1], "log10_prefactor": 13.1}, {"step": "PtF* + H* → Pt* + HF*", "note": "Its top is the highest of several saddles.", "rev-vdW-DF2": [0.43, 0.51, 6.8, 7.7, 8.4], "r²SCAN+rVV10": [0.52, 0.56, 6.2, 7.2, 8.0], "optB88-vdW": [0.38, 0.44, 7.4, 8.3, 8.8], "RPBE": [0.33, 0.6, 5.8, 6.9, 7.7], "bonds_at_the_saddle": "Pt–F 2.07 Å, F–H 1.43 Å", "log10_prefactor": 12.2}, {"step": "F* + H* → HF*", "times": "3", "rev-vdW-DF2": [-0.49, 0.27, 9.8, 10.3, 10.7], "r²SCAN+rVV10": [-0.3, 0.38, 8.5, 9.3, 9.8], "optB88-vdW": [-0.53, 0.24, 10.1, 10.5, 10.8], "RPBE": [-0.74, 0.28, 9.7, 10.2, 10.6], "bonds_at_the_saddle": "F–H 1.50 Å", "log10_prefactor": 12.6}, {"step": "HF* → HF(g)", "times": "6", "rev-vdW-DF2": [0.17, 0.17, 11.4, 11.6, 11.7], "r²SCAN+rVV10": [0.24, 0.24, 10.7, 11.0, 11.2], "optB88-vdW": [0.19, 0.19, 11.2, 11.4, 11.5], "RPBE": [0.03, 0.03, 12.9, 12.9, 12.8], "log10_prefactor": 13.1}, {"step": "Pt* → Pt(s)", "reaction_energy_eV": {"rev-vdW-DF2": -1.16, "r²SCAN+rVV10": -1.13, "optB88-vdW": -1.11, "RPBE": -1.03}}]}]}, "competing_reactions": {"fastest_steps_of_each_reactant_and_ligand": {"PtF6*": [{"step": "PtF6* + H* → PtF5* + HF*", "values": "as above"}, {"step": "PtF6* → PtF5* + F*", "rev-vdW-DF2": [-0.27, 0.89, 3.9, 5.5, 6.7], "r²SCAN+rVV10": [-0.34, 0.94, 3.4, 5.1, 6.4], "optB88-vdW": [-0.25, 0.87, 4.1, 5.7, 6.9], "RPBE": [0.0, 0.94, 3.4, 5.1, 6.4], "bonds_at_the_saddle": "Pt–F 2.61 Å", "log10_prefactor": 13.4}, {"step": "PtF6* → PtF6(g)", "rev-vdW-DF2": [3.24, 3.24, -16.8, -11.0, -6.9], "r²SCAN+rVV10": [4.02, 4.02, -25.1, -17.8, -12.7], "optB88-vdW": [3.43, 3.43, -18.8, -12.6, -8.3], "RPBE": [2.19, 2.19, -5.6, -1.7, 1.0], "log10_prefactor": 17.5}], "chd*": [{"step": "chd* → cyclo[CH2CHCHCHCHCH]* + H*", "values": "as above"}, {"step": "chd* → chd(g)", "rev-vdW-DF2": [2.43, 2.43, -6.7, -2.3, 0.8], "r²SCAN+rVV10": [2.92, 2.92, -11.9, -6.6, -2.9], "optB88-vdW": [2.32, 2.32, -5.5, -1.3, 1.6], "RPBE": [0.74, 0.74, 11.3, 12.6, 13.1], "log10_prefactor": 19.1}]}, "the_precursor_alone": {"about": "One dose and purge of the precursor on the clean face at 400 °C, in rev-vdW-DF2's simulation.", "gases_given_off_less_taken_up_per_nm2": {"PtF6(g)": -9.5, "PtF4(g)": 8.7, "PtF5(g)": 1.8, "F2(g)": 0.99, "F(g)": 0.069}, "left_on_each_nm2": {"PtF3*": 2.5, "F*": 1.5, "PtF4*": 0.61, "PtF*": 0.083}, "doubt": "For its gases to leave at 400 °C, the model's crowding has to weaken their binding: F2's by at least 1.7 eV. On a real face they may stay, or react in another way.", "one_of_its_routes": "1/4 Pt(s) + PtF6(g) → PtF5(g) + 1/4 PtF4(g)", "steps": [{"step": "PtF6(g) → PtF6*", "values": "as above"}, {"step": "PtF6* → PtF5* + F*", "values": "as above"}, {"step": "PtF5* → PtF5(g)", "rev-vdW-DF2": [3.57, 3.57, -19.2, -12.8, -8.3], "r²SCAN+rVV10": [4.24, 4.24, -26.5, -18.8, -13.4], "optB88-vdW": [3.69, 3.69, -20.6, -13.9, -9.3], "RPBE": [2.23, 2.23, -5.0, -1.1, 1.7], "log10_prefactor": 18.6}, {"step": "Pt(s) → Pt*", "times": "1/4", "reaction_energy_eV": {"rev-vdW-DF2": 1.16, "r²SCAN+rVV10": 1.13, "optB88-vdW": 1.11, "RPBE": 1.03}}, {"step": "Pt* + F* → PtF*", "times": "1/4", "rev-vdW-DF2": [-0.92, 0.17, 10.7, 11.0, 11.2], "r²SCAN+rVV10": [-0.82, 0.13, 11.1, 11.4, 11.5], "optB88-vdW": [-0.91, 0.17, 10.7, 11.0, 11.2], "RPBE": [-1.07, 0.26, 9.8, 10.3, 10.6], "bonds_at_the_saddle": "Pt–F 4.72 Å", "log10_prefactor": 12.5}, {"step": "PtF* + F* → PtF2*", "times": "1/4", "rev-vdW-DF2": [0.01, 0.29, 9.1, 9.6, 10.0], "r²SCAN+rVV10": [-0.13, 0.33, 8.7, 9.3, 9.7], "optB88-vdW": [-0.04, 0.26, 9.4, 9.9, 10.2], "RPBE": [0.24, 0.31, 8.9, 9.5, 9.9], "bonds_at_the_saddle": "Pt–F 2.04 Å", "log10_prefactor": 12.2}, {"step": "PtF2* + F* → PtF3*", "times": "1/4", "rev-vdW-DF2": [-0.32, 0.6, 6.1, 7.2, 8.0], "r²SCAN+rVV10": [-0.26, 0.61, 6.0, 7.1, 7.9], "optB88-vdW": [-0.32, 0.59, 6.2, 7.3, 8.0], "RPBE": [-0.42, 0.71, 4.9, 6.2, 7.2], "bonds_at_the_saddle": "Pt–F 2.33 Å", "log10_prefactor": 12.5}, {"step": "PtF3* + F* → PtF4*", "times": "1/4", "rev-vdW-DF2": [0.02, 0.65, 5.4, 6.6, 7.4], "r²SCAN+rVV10": [-0.02, 0.63, 5.6, 6.8, 7.6], "optB88-vdW": [-0.05, 0.64, 5.6, 6.7, 7.6], "RPBE": [0.09, 0.77, 4.1, 5.5, 6.6], "bonds_at_the_saddle": "Pt–F 2.40 Å", "log10_prefactor": 12.3}, {"step": "PtF4* → PtF4(g)", "times": "1/4", "rev-vdW-DF2": [2.74, 2.74, -11.7, -6.8, -3.4], "r²SCAN+rVV10": [3.36, 3.36, -18.2, -12.2, -7.9], "optB88-vdW": [2.87, 2.87, -13.0, -7.9, -4.3], "RPBE": [1.48, 1.48, 1.7, 4.3, 6.1], "log10_prefactor": 17.3}]}, "by_thermodynamics": {"about": "Each reactant's most favourable overall reaction by itself or with the film, whatever its rate, among the calculated solids and this network's gases, by rev-vdW-DF2's free energy at 300 °C.", "PtF6": {"reaction": "1/2 Pt(s) + PtF6(g) → 3/2 PtF4(s)", "electronic energy, and free energy at 200, 300 and 400 °C with each gas at 1 bar, in eV": {"rev-vdW-DF2": [-2.08, -0.97, -0.75, -0.54], "r²SCAN+rVV10": [-2.85, -1.74, -1.52, -1.31], "optB88-vdW": [-2.51, -1.4, -1.18, -0.97], "RPBE": [-0.98, 0.13, 0.35, 0.56]}, "agreement": "The functionals disagree on the sign at 300 °C, where they differ by up to 1.87 eV, or 197% of its mean size."}, "chd": {"reaction": "chd(g) → 4 C(s) + 2 CH4(g)", "electronic energy, and free energy at 200, 300 and 400 °C with each gas at 1 bar, in eV": {"rev-vdW-DF2": [-2.61, -3.19, -3.29, -3.38], "r²SCAN+rVV10": [-2.76, -3.33, -3.44, -3.53], "optB88-vdW": [-2.65, -3.22, -3.32, -3.42], "RPBE": [-2.14, -2.71, -2.81, -2.91]}, "agreement": "The functionals agree on the sign at 300 °C, where they differ by up to 0.63 eV, or 20% of its mean size."}}, "decomposition_in_the_gas": {"method": "Single points in Gaussian bases in our DFT code, on PBE0-D3(BJ) structures, for the single steps that a search with the learned potential OrbMol-v2 found likeliest. Saddles have transition-state theory's rates, and bonds that break without one a ceiling, from rejoining at every collision. The rates are for 10 Pa of the vapour in 100 Pa of N2, and are forward ones alone, so less is lost where the products rejoin. Surfaces, chains and routes of several steps aren't counted, and can be far faster. Against 5 measured rates of silanes' and aluminium alkyls' eliminations at high pressure, the rates were off by a mean factor of 18.1 in ωB97M-V, 19.8 in PBE0-D3(BJ) and 86.0 in r²SCAN-D4. As free-energy barriers, in ωB97M-V, 8 differences between them of over 0.2 eV (0.68 on average) were 29% off, and 100% had the right sign. So ωB97M-V missed our pass mark (tenfold, with differences under 50% off and 85% right in sign). No transition metal's rate was checked, nor the slowing at low pressure. These rates aren't in the simulation.", "PtF6": {"fastest_at_400_°C": "PtF6 → PtF5 + F", "log10 of a ceiling on the calculated channels' forward rate per second at 200, 300 and 400 °C": {"ωB97M-V": [-3.0, -0.1, 1.7], "PBE0-D3(BJ)": [-5.3, -1.9, 0.3], "r²SCAN-D4": [-11.3, -6.4, -3.2], "ωB97M(2)": [-4.5, -1.3, 0.8], "CCSD(T)": [-3.0, -0.2, 1.7]}}, "chd": {"fastest_at_400_°C": "chd → cyclo[CH2CHCHCHCHCH] + H", "doubts": ["A molecule with a ring or a multiple bond often falls apart fastest by a shift of hydrogen, a retro-ene step or its ring's opening, which the total lacks."], "log10 of a ceiling on the calculated channels' forward rate per second at 200, 300 and 400 °C": {"ωB97M-V": [-17.9, -11.9, -7.6], "PBE0-D3(BJ)": [-15.8, -10.2, -6.2], "r²SCAN-D4": [-14.8, -9.3, -5.4], "ωB97M(2)": [-18.4, -12.3, -7.9], "CCSD(T)": [-18.5, -12.3, -8.0]}}}}, "simulated_growth": {"about": "Simulated every 25 °C. Growth is the metal's atoms a nm² in the last cycle, and counts from 0.15. It's unlimited, as in chemical vapour deposition, if it's over 30 or if a dose of the precursor by itself still deposits over a quarter as much after 200 to 1,900 s of it, on the shared steps, which lack any traps or routes that this cycle's add. That deposit may then still be changing, by tenfold or more. What one reactant deposits otherwise is named at about that share, and etching is a net loss of the metal. Such rates assume an endless supply of gas. Self-limited growth needn't be saturated, since the cycle may clear the residues that stop a reactant by itself. A window is where growth is self-limited, the metal's share of the deposit is within 9 at.% of the film's, the precursor doesn't go on depositing with its residues, and no foreign solid is named. One is named only if it's favoured at the end of every dose (in unlimited growth, of the precursor's), among the elements and the incomplete set of compounds, nearly all binary, that were calculated. The face also has to hold over one atom a nm² of each of its foreign elements, even if only in whole ligands, so a solid may be favoured within a window too. Of several, the one that gains most for each of its atoms is named, though another may be more stable. Where the cycles swing, and no solid passes that test in all of them, one that passes it in over half of them is named. All four functionals put every checked deposition from a halide, a carbonyl or RuO4 too far uphill, by about half of its enthalpy's mean size, so a lack of growth, or etching, may be false even where they agree.", "doubt": "PtF4 or PtF5 leaves as fast as its vapour pressure in the model allows at 50 to 75 °C in rev-vdW-DF2; 175 °C in r²SCAN+rVV10; 125 to 150 °C in optB88-vdW. That rate is an upper bound, and the pressure can be several powers of ten off, so any etching, onset or end of growth there is unsure. Up to 400 °C the film is etched as PtF4 in only some functionals (125 to 400 °C in RPBE), so that may be their error. At 125 °C that gas's vapour pressure is about 1e-2 Pa in rev-vdW-DF2, 1e-8 Pa in r²SCAN+rVV10, 1e-5 Pa in optB88-vdW and 1e12 Pa in RPBE.", "rev-vdW-DF2": {"outcomes": {"50 °C": "no growth of Pt, with solid PtF4 favoured", "75 to 125 °C": "self-limited growth", "150 °C": "no growth of Pt, with solid C favoured", "175 to 275 °C": "no growth of Pt", "300 to 600 °C": "no growth of Pt, with solid C favoured", "625 to 650 °C": "etching, with solid C favoured"}, "°C": [100, 150, 200, 250, 300, 350, 400], "Pt in a cycle": [3.2, 0.018, 0, 0, 0, 0, 0], "Pt from the precursor alone": [0, 0, 0, 0, 0, -4.3, -4.1], "where_the_layer_swings_from_cycle_to_cycle_so_that_the_last_ones'_mean_is_given": "575 to 625 °C", "at_50_°C_where_the_cycles_give_no_growth": {"left_on_each_nm2": {"F*": 8.2, "PtF6*": 1.9}}}, "r²SCAN+rVV10": {"outcomes": {"50 to 100 °C": "no growth of Pt, with solid PtF4 favoured", "125 to 150 °C": "no growth of Pt, with solid PtF5 favoured", "175 to 225 °C": "no growth of Pt, with solid C favoured", "250 to 275 °C": "no growth of Pt", "300 to 650 °C": "no growth of Pt, with solid C favoured"}, "°C": [100, 150, 200, 250, 300, 350, 400], "Pt in a cycle": [0, 0, 0, 0, 0, 0, 0], "Pt from the precursor alone": [0, 0, 0, 0, 0, -4.1, -4.1], "still_changing_in_the_last_cycle": "175 °C", "earlier_cycles_that_did_grow_where_the_last_doesn't,_if_ten_or_more": {"175 °C": 63}, "where_the_layer_swings_from_cycle_to_cycle_so_that_the_last_ones'_mean_is_given": "650 °C", "at_400_°C_where_the_cycles_give_no_growth": {"left_on_each_nm2": {"CCHCHCHC*": 4.1, "CCHCHC*": 0.33}}}, "optB88-vdW": {"outcomes": {"50 to 100 °C": "no growth of Pt, with solid PtF4 favoured", "125 to 150 °C": "self-limited growth", "175 °C": "self-limited growth, with solid C favoured", "200 to 275 °C": "no growth of Pt", "300 to 525 °C": "no growth of Pt, with solid C favoured", "550 to 650 °C": "etching, with solid C favoured"}, "°C": [100, 150, 200, 250, 300, 350, 400], "Pt in a cycle": [0, 2.4, 0, 0, 0, 0, -0.01], "Pt from the precursor alone": [0, 0, 0, 0, -4.0, -4.2, -4.2], "at_100_°C_where_the_cycles_give_no_growth": {"left_on_each_nm2": {"F*": 10, "PtF6*": 1.2}}}, "RPBE": {"outcomes": {"50 to 100 °C": "no growth of Pt, with solid PtF4 favoured", "125 to 650 °C": "etching"}, "°C": [100, 150, 200, 250, 300, 350, 400], "Pt in a cycle": [0, -2.3, -3.2, -9.0, -210, -3300, -47000], "Pt from the precursor alone": [0, 0, -0.11, -10, -220, -3400, -47000], "at_100_°C_where_the_cycles_give_no_growth": {"left_on_each_nm2": {"F*": 13}}}, "rev-vdW-DF2, if every adsorbate crowds every other": {"50 to 75 °C": "no growth of Pt, with solid PtF4 favoured", "100 to 125 °C": "self-limited growth", "150 °C": "no growth of Pt, with solid C favoured", "175 to 275 °C": "no growth of Pt", "300 to 575 °C": "no growth of Pt, with solid C favoured", "600 to 650 °C": "etching, with solid C favoured"}, "rev-vdW-DF2, if a metal atom can join or leave the film with one halogen, as at a kink": {"50 °C": "no growth of Pt, with solid PtF4 favoured", "75 to 100 °C": "self-limited growth", "125 °C": "etching", "150 to 650 °C": "etching, with solid C favoured"}}, "one_simulated_cycle": {"about": "Cycle 100 of rev-vdW-DF2's simulation at 100 °C, on each nm². Only the largest amounts are given.", "doses": [{"dose": "PtF6", "gases_given_off_less_taken_up": {"PtF6(g)": -4.5, "C6H6(g)": 2.9, "PtF4(g)": 1.3, "HF(g)": 0.019}, "left_after_its_purge": {"PtF6*": 3.2, "F*": 2.7}}, {"dose": "chd", "gases_given_off_less_taken_up": {"chd(g)": -1200000, "C6H6(g)": 1200000, "H2(g)": 1200000, "HF(g)": 22, "cyclo[CH2CH2CH2CH2CHCH](g)": 5.3}, "left_after_its_purge": {"C6H6*": 2.9}}]}, "simulated_window_up_to_400_°C": {"rev-vdW-DF2": "75 to 125 °C", "r²SCAN+rVV10": "none", "optB88-vdW": "125 to 150 °C", "RPBE": "none", "agreement": "The functionals disagree on whether there is one.", "rev-vdW-DF2, if every adsorbate crowds every other": "100 to 125 °C", "rev-vdW-DF2, if a metal atom can join or leave the film with one halogen, as at a kink": "75 to 100 °C", "caveat": "Within rev-vdW-DF2's window, a long dose of the precursor by itself favours solid PtF5. It might go on decomposing on that solid, which the model can't show, so a real window may end far lower.", "solids_within_a_cycle": "At 100 °C rev-vdW-DF2 favours solid PtF4 after PtF6, by 0.26 eV an atom. The model keeps such atoms on top, for another dose to remove, so a real film may be less pure, or that solid.", "self-limited growth, without the window's other conditions": {"rev-vdW-DF2": "75 to 125 °C", "r²SCAN+rVV10": "none", "optB88-vdW": "125 to 175 °C", "RPBE": "none"}}}